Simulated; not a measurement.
{"formula": "Mg3Sb2", "space_group": "P-3m1", "property": "the band gap in LAK, TASK, mTASK or HLE17, semilocal stand-ins for a hybrid", "method": {"name": "a meta-GGA made for gaps, starting from the crystal as relaxed in r²SCAN+rVV10", "program": "VASP 6.6.1", "settings": {"functional": "LAK"}, "run_in": "LAK", "in_general": "Each meta-GGA is self-consistent on the ground state's structure and magnetic order, without spin–orbit coupling. In our tests against measured gaps, mean errors for s–p semiconductors and wide-gap insulators were: TASK +0.1 and −0.5 eV, mTASK +0.4 and +0.5, LAK −0.2 and −2.4, HLE17 −0.3 and −1.7, and r²SCAN −0.6 and −2.5. All were low for oxides with empty d shells, and TASK averaged −0.7 in oxides and fluorides. VASP gives the levels, and our own scripts find the band edges. Any check in GPAW calls Libxc through a wrapper of our own for LAK and HLE17, and makes some of its PAW files afresh."}, "values": {"band_gap_in_LAK_in_eV": 0.5, "excess_of_the_least_direct_gap_over_the_band_gap_in_LAK_in_eV": 1.27}, "structure": {"cell": {"a": 4.554, "c": 7.216}, "sites": [["Mg", "1a", 0, 0, 0], ["Mg", "2d", "1/3", "2/3", 0.3666], ["Sb", "2d", "1/3", "2/3", 0.7721]], "relaxed_in": "r²SCAN+rVV10", "starting_structure": "a measured one from the Crystallography Open Database"}, "notes_on_the_results": {"notes": ["Band gap in LAK, by VASP, on the structure that r²SCAN+rVV10 gave: 0.50 eV, indirect, from Γ to a point near k = (0.42, 0, 0.34). The least direct gap is 1.77 eV, at M. Here k is in the reciprocal axes of the conventional cell.", "Band gap in r²SCAN+rVV10 itself, by our DFT code in the ground state: 0.56 eV, indirect, from Γ to K."]}, "run_times": {"this_calculation": ["VASP, LAK ground state and band-edge search (5 atoms, 196 k-points): 2.3 min on 16 vCPUs (Intel Xeon)."]}}